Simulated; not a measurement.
{"formula": "HoAgSe2", "space_group": "I4_1md", "property": "orbital make-up of the electronic states", "method": {"name": "r²SCAN, with Löwdin's projections of the states", "program": "our DFT code", "known_error": "In our tests on 61 crystals, our DFT code and VASP agreed within 0.05 eV on a centre and 1 point on a share nine times in ten, but another choice of orbitals often changes a share by 10 to 60% of itself, and typically moves a centre by 0.1 eV, or by 0.3 for an early metal's d and 0.7 for a metal's p."}, "notes": ["Our DFT code projects the states on free atoms' orbitals, made orthogonal by Löwdin's method, and our own script averages over energy, so counts and shares are approximate.", "A shell's centre is the mean energy of the middle 80% of its filled states, over all its element's atoms, and its marks are the means around their 10% and 90% points. Its count includes its share of the bonds, so a formally empty shell has one too.", "Energies are from the valence-band top, and states are counted down to −12 eV, or −17 for Ho 5d and Se 4p. A shell may have gaps between its marks, so its centre is a mean and needn't be a level. Weight in a distant band can pull a mark far out, and the centre too.", "The shares of the highest filled and the lowest empty state are means over any states that are degenerate with them. Those within 0.3 eV can differ, since a flatter band nearby can outweigh that state.", "The d shell of Ho is wide enough to take in part of the neighbours' states, so its weight in the filled states can be too high.", "These states are calculated without spin–orbit coupling, which would split Se 4p.", "The remaining notes are on the crystal's structure and ground state.", "A real form can lie above another if it is made at high pressure or temperature. DFT can also misrank two forms, as r²SCAN puts rutile above anatase, and hcp Co above bcc.", "Ho is calculated as trivalent, with its 4f electrons held in the core, so their moment and levels are left out. Its PAW file is pslibrary's, regenerated with an added f projector that was set by agreement with VASP.", "r²SCAN puts Cu's and Ag's filled d levels too high, so such a compound's gap is typically 0.6 to 1.1 eV too narrow, and can close."], "caution": "Some of these results are doubtful; see the notes after them.", "values": {"filled_shells": {"Ag 4d": {"electrons_per_atom": 9.9, "centre_eV": -3.82, "lower_mark_eV": -4.7, "upper_mark_eV": -2.3}, "Ho 5d": {"electrons_per_atom": 1.8, "centre_eV": null, "lower_mark_eV": null, "upper_mark_eV": -2.1}, "Se 4p": {"electrons_per_atom": 4.8, "centre_eV": -3.26, "lower_mark_eV": -5.0, "upper_mark_eV": -1.4}}, "shares_within_0.3_eV_of_the_valence_band_top_percent": {"Se 4p": 70, "Ag 4d": 24, "Ho 5d": 4, "the rest": 3}, "shares_within_0.3_eV_of_the_conduction_band_bottom_percent": {"Ho 5d": 10, "Se 4p": 5, "the rest": 85}, "shares_of_the_highest_filled_state_percent": {"Se 4p": 73, "Ag 4d": 24, "Ho 5d": 2, "the rest": 1}, "shares_of_the_lowest_empty_state_percent": {"Ho 5d": 8, "Se 4p": 1, "the rest": 91}}, "structure": {"cell": {"a": 5.634, "c": 12.289}, "sites": [["Ag", "4a", 0, 0, 0], ["Ho", "4a", 0, 0, 0.4646], ["Se", "4a", 0, 0, 0.2311], ["Se", "4a", 0, 0, 0.6946]], "relaxed_in": "r²SCAN", "starting_structure": "a calculated one from the Materials Project"}, "ground_state": {"method": "r²SCAN", "program": "our DFT code", "energy_above_hull_meV_per_atom": 35, "magnetic_order_without_4f_moments": "none"}, "notes_on_the_results": {"notes": ["Part of Ho 5d lies far down, among the s bands, which pull its lower mark down to −12.5 eV, and can pull its centre too, which comes out at −4.43 eV, so neither is given as a value.", "The rest of the states lies in shells that aren't named, such as most elements' outer s, or in no orbital, as between the atoms. At the conduction-band bottom it is so large that the named shells are a poor description. Most metals' empty p shells aren't projected on, so their neighbours' counts and shares take in part of that weight.", "The remaining notes are on the crystal's structure and ground state.", "The crystal lies 35 meV per atom above another structure of this formula, one built by analogy with a form of HoAgTe₂, in space group P-42_1m."]}, "run_times": {"this_property": ["Our DFT code, r²SCAN single point with density of states (8 atoms, 5×5×5 k-mesh, 11×11×11 k-mesh for the density of states): 23 s on 16 vCPUs (AMD EPYC)."]}}